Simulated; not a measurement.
{"formula": "C18H6F10", "space_group": "P-1", "property": "refractive index and optical absorption", "method": {"name": "r²SCAN+rVV10 by independent particles, moved to HSE06's gap, without excitons, local fields, phonons or spin–orbit coupling", "program": "dft", "known_error": "In our tests on three crystals of molecules or rare-gas atoms the refractive index was 6 to 9% too high, partly because their relaxed cells are denser than the measured ones."}, "notes": ["Local fields, which are strong in a molecule or a molecular ion, would lower the index most along its bonds, and can halve the birefringence.", "The onsets rest on HSE06's gap, which is too narrow in such crystals, and leave out excitons, which lower a real edge and so take back much of that error, or reverse it. In our two tests, that gap lay 0.3 and 0.4 eV above the measured edge of absorption.", "Coordinates of k are in the reciprocal axes of the conventional cell."], "caution": "The crystal's structure or ground state is in some doubt; see the notes after the results.", "structure": {"cell": {"a": 5.757, "b": 8.052, "c": 8.394, "alpha": 78.66, "beta": 76.05, "gamma": 74.28}, "sites": [["C", "2i", 0.007, 0.2749, 0.225], ["C", "2i", 0.0342, 0.9618, 0.2667], ["C", "2i", 0.1126, 0.1059, 0.2854], ["C", "2i", 0.1347, 0.7819, 0.3257], ["C", "2i", 0.1618, -0.0026, 0.8177], ["C", "2i", 0.1862, 0.6909, 0.8575], ["C", "2i", 0.2708, 0.8292, 0.8789], ["C", "2i", 0.3242, 0.716, 0.4072], ["C", "2i", 0.4055, 0.5342, 0.459], ["H", "2i", 0.0453, 0.6905, 0.2998], ["H", "2i", 0.3107, 0.4466, 0.4313], ["H", "2i", 0.4212, 0.8007, 0.4363], ["F", "2i", 0.0882, 0.4066, 0.2483], ["F", "2i", 0.2494, 0.1259, 0.8428], ["F", "2i", 0.2887, 0.5283, 0.9137], ["F", "2i", 0.2954, 0.085, 0.3661], ["F", "2i", 0.4552, 0.8003, 0.9581]], "relaxed_in": "r²SCAN+rVV10", "starting_structure": "a measured one from the Crystallography Open Database"}, "values": {"refractive_index_at_long_wavelengths": 2.08, "electronic_permittivity": 4.32, "refractive_index_at_589_nm": 2.79, "refractive_index_at_589_nm_by_polarisation": {"at 44° from c": 1.47, "at 35° from b": 1.87, "at 55° from b": 4.21}, "birefringence_at_long_wavelengths": 1.323, "birefringence_at_589_nm": 2.745, "abbe_number": null, "onset_of_direct_absorption_at_1_per_μm_eV": 2.34, "onset_above_band_gap_eV": 0.01, "onset_of_direct_absorption_at_10_per_μm_eV": 2.35, "direct_absorption_at_589_nm_per_μm": 0, "efficiency_of_an_ideal_solar_cell_0.5_μm_thick_by_direct_absorption_percent": 15.1}, "ground_state": {"method": "r²SCAN+rVV10", "program": "dft", "energy_above_hull_meV_per_atom": 364, "magnetic_order": "none"}, "notes_on_the_results": {"notes": ["Every transition is moved up by 0.54 eV, which makes the least direct gap 2.34 eV, as in HSE06. That is also its band gap.", "The transition across r²SCAN+rVV10's least direct gap, at the zone-boundary point k = (0, 0.5, 0.5), is allowed: its Kane energy 2|p|²/m is 3.04 eV, as a mean over polarisations.", "Some polarisation reaches 1 per μm at 2.34 eV, and at 3.39 eV all of them do, a spread of 1.04 eV. The first polarisation lies at 53° from b and the last at 41° from a, 79° apart.", "Up to 9 eV, the mean ε₂, smoothed by 0.1 eV, has 6 peaks, of which the lowest in energy and the most prominent are 13 at 2.6 eV, 3.1 at 5.8 eV, 1.3 at 6.9 eV and 0.94 at 7.5 eV.", "The mean index rises by 0.7613 from 656 to 486 nm, for an Abbe number of 2.4, which doesn't count, since the crystal absorbs at or near those wavelengths.", "Sunlight (AM1.5G) offers 8.4 mA/cm² above the band gap of 2.34 eV, of which a film 500 nm thick on a mirror, with no reflection at its front, absorbs 8.1. With only the radiative loss of a perfect absorber with that gap, a film's efficiency would be 15.1%.", "The remaining notes are on the crystal's structure and ground state.", "Its volume ends 6% smaller than in the measured structure from which it began. The calculation leaves out thermal and zero-point expansion.", "In our tests on crystals of molecules, so narrow a gap in r²SCAN+rVV10 was typically 25 to 40% narrower than HSE06's, which may itself be too narrow."]}, "run_times": {"this_property": ["HSE06 single point with band energies (34 atoms, 36 k-points, bands at 7 k-points): 29 s on 16 vCPUs (AMD EPYC).", "r²SCAN+rVV10 single point with independent-particle optics (34 atoms, 60 k-points, 160 bands, k·p interpolation between the k-points): 29 s on 16 vCPUs (AMD EPYC).", "r²SCAN+rVV10 single point with independent-particle optics (34 atoms, 60 k-points, 1 k-point for the optics, 45 empty bands): 16 s on 16 vCPUs (AMD EPYC).", "Together these used 20 vCPU-minutes."]}}